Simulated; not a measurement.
{"formula": "ScPd2Au2", "space_group": "C2/m", "property": "Mössbauer parameters", "of": {"nucleus": "197Au"}, "method": {"name": "r²SCAN", "program": "dft", "known_error": "Those of linear gold(I) were 11 to 38% too small, and those of square-planar gold(III) up to 1.9 mm/s off, most of all where the measured one is near zero."}, "notes": ["Spin–orbit coupling is left out, which can move the gradients at and beside Au. In our tests it moved some heavy elements' by next to nothing, and Bi's in Bi₂Se₃ by over half.", "Where the asymmetry is near 1, the signs and Vzz's axis say little.", "The line was fitted to shifts from −1.47 to +2.45 mm/s, so one outside that range may be further off."], "structure": {"cell": {"a": 9.151, "b": 4.012, "c": 9.123, "beta": 90.39}, "sites": [["Sc", "4i", 0.2433, 0, 0.2446], ["Pd", "4i", 0.3518, 0, 0.9482], ["Pd", "4i", 0.4516, 0, 0.6512], ["Au", "4i", 0.0544, 0, 0.8527], ["Au", "4i", 0.1492, 0, 0.5492]], "relaxed_in": "r²SCAN", "starting_structure": "a calculated one from the Alexandria database"}, "values": {"sites": {"Au1": {"isomer_shift_mm_per_s": null, "quadrupole_splitting_mm_per_s": -0.76, "Vzz_1e21_V_per_m2": -6.53, "asymmetry": 0.81, "Vzz_axis": "at 45° to its shortest bond (to Pd)"}, "Au2": {"isomer_shift_mm_per_s": null, "quadrupole_splitting_mm_per_s": 0.93, "Vzz_1e21_V_per_m2": 7.98, "asymmetry": 0.78, "Vzz_axis": "at 47° to its shortest bond (to Pd)"}}}, "ground_state": {"method": "r²SCAN", "program": "dft", "energy_above_hull_meV_per_atom": 49, "magnetic_order": "none"}, "notes_on_the_results": {"notes": ["The parameters are for atoms at rest. Velocities are for the γ ray of 77.3 keV. The splitting has the sign of eQVzz, for the ground level's tabulated quadrupole moment Q of +547 mb (Stone, IAEA, INDC(NDS)-0833, 2021). A site's number counts its element's sites in the structure's order.", "At Au1 the isomer shift comes out as +2.92 mm/s.", "At Au2 the isomer shift comes out as +2.37 mm/s.", "By Löwdin's projections in the DFT code, Au1's d orbitals hold 9.67 electrons, and dxy + dx²−y² − (dxz + dyz)/2 − dz² is −0.02, with z along the axis of Vzz; Au2's d orbitals hold 9.69 electrons, and dxy + dx²−y² − (dxz + dyz)/2 − dz² is +0.02, with z along the axis of Vzz. These counts move charge from anions to cations, so they compare only between sites with like neighbours, and to about 0.03 electron. A positive imbalance makes Vzz more positive, but uneven p orbitals, which aren't counted, often outweigh it.", "The isomer shift is against a source in Pt, from the density at the nucleus by a straight line that is fitted to the measured shifts of 12 sites. It misses those by nearly a fifth of their range, so the shift isn't given as a value."]}, "run_times": {"this_property": ["r²SCAN single point with electric field gradients (10 atoms, 2,430 k-points): 80 s on 16 vCPUs (Intel Xeon).", "r²SCAN single point with electric field gradients on a coarser k-mesh as a check (10 atoms, 1,176 k-points): 82 s on 16 vCPUs (Intel Xeon).", "r²SCAN single point (10 atoms, 648 k-points): 18 s on 16 vCPUs (AMD EPYC).", "Together these used 48 vCPU-minutes."]}}